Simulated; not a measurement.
{"formula": "GaTaSe2", "space_group": "P-6m2", "property": "electric field gradients and quadrupole couplings", "method": {"name": "r²SCAN", "program": "dft", "known_error": "In our tests on 74 crystals, 83 quadrupole couplings of various elements lay typically 10% from the measured ones, and within 25% four times in five, though small ones can be far off."}, "notes": ["The gradients are for atoms at rest. Vzz is the tensor's principal value of largest size. A coupling is the size of eQVzz/h, for the isotope's tabulated quadrupole moment Q (Stone, IAEA, INDC(NDS)-0833, 2021).", "Spin–orbit coupling is left out, which can move the gradients at and beside Ta. In our tests it moved some heavy elements' by next to nothing, and Bi's in Bi₂Se₃ by over half."], "caution": "Some of these results are doubtful; see the notes after them.", "values": {"sites": {"Ga": {"Vzz_1e21_V_per_m2": 0.19, "asymmetry": 0.0, "Vzz_axis": "along c (towards a neighbouring Se)", "isotope": "69Ga", "quadrupole_coupling_size_MHz": 0.803, "highest_NQR_line_MHz": 0.402}, "Ta": {"Vzz_1e21_V_per_m2": -11.0, "asymmetry": 0.0, "isotope": "181Ta", "quadrupole_coupling_size_MHz": 846, "highest_NQR_line_MHz": 181}, "Se": {"Vzz_1e21_V_per_m2": 2.4, "asymmetry": 0.0}}}, "structure": {"cell": {"a": 3.41, "c": 9.047}, "sites": [["Ga", "1a", 0, 0, 0], ["Ta", "1d", "1/3", "2/3", 0.5], ["Se", "2g", 0, 0, 0.3154]], "relaxed_in": "r²SCAN", "starting_structure": "a calculated one from the Alexandria database"}, "ground_state": {"method": "r²SCAN", "program": "dft", "energy_above_hull_meV_per_atom": 160, "magnetic_order": "none"}, "notes_on_the_results": {"notes": ["At Ga, a coarser mesh of k-points changes the gradient by 9%.", "By Löwdin's projections, Ga's p orbital along the axis of Vzz holds 0.45 electrons, and the two across it 0.49 each on average. These counts move charge from anions to cations, so they compare only between sites with like neighbours, and to about 0.03 electron. In our tests an imbalance of under 0.2 electron followed the gradient poorly.", "At Ta and Se, a coarser mesh of k-points may change the gradient by up to a quarter, or by 0.04 × 10²¹ V/m² where it is small."]}, "run_times": {"this_property": ["r²SCAN single point with electric field gradients (4 atoms, 14,157 k-points): 14 s on 16 vCPUs (AMD EPYC).", "r²SCAN single point with electric field gradients (4 atoms, 5,184 k-points): 40 s on 4 vCPUs (Intel Xeon).", "r²SCAN single point (4 atoms, 2,888 k-points): 24 s on 4 vCPUs (AMD EPYC).", "Together these used 8.0 vCPU-minutes."]}}